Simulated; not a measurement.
{"formula": "MnPd14Au", "space_group": "P4/mmm", "property": "relaxed structure and formation energy", "method": {"name": "r²SCAN", "program": "dft", "known_error": "On magnetic metals in our tests, it missed measured formation enthalpies by 0.08 eV per atom and volumes by 2% on average. Its competing phases and elements may have used any of our builds. Put on one zero, their energies agreed within 0.13 meV per atom in nine of ten, but about one magnetic run in fifty ended in another state."}, "notes": ["A learned potential took the relaxation's first steps, and DFT finished it. No distortion of lower symmetry was looked for, except any that an order of spins or orbitals brings, so the crystal may be unstable against one.", "The values with spin–orbit coupling rest on a further run, with no atom moved and the spins started along c. All the others leave it out.", "The hull is built from a list of measured and predicted phases of these elements, in the same method. Most of those were relaxed by a learned potential and then loosely by DFT, which in a few left the potential's cell as it was.", "In our tests the cohesive energies of 22 transition metals missed by 0.4 eV per atom on average, and a compound carries its elements' errors in proportion.", "The states at the Fermi level are averaged over about 0.1 eV.", "A label such as Pd1 counts that element's sites, in the structure's order.", "The formation energy is relative to antiferromagnetic δ-Mn (lower in r²SCAN than its usual form), fcc Pd (ferromagnetic in r²SCAN, unlike the real metal; the moments lower that metal by about 10 meV per Pd atom) and fcc Au.", "Our list of phases has no other structure of this formula, so none was compared.", "r²SCAN can give a metal moments that are too large, or that the real one lacks, and can choose the wrong order."], "values": {"formation_energy_eV_per_atom": -0.109, "energy_above_hull_meV_per_atom": 4, "cohesive_energy_eV_per_atom": 4.11, "band_gap_eV": 0.0, "states_at_fermi_level_per_eV_per_atom": 1.11, "unenhanced_sommerfeld_coefficient_mJ_per_K2_per_mol_of_atoms": 2.63, "density_g_per_cm3": 11.97, "volume_Å3_per_atom": 15.1, "magnetic_order": "ferromagnetic", "kind_of_order_is_decided_in_this_method": true, "net_moment_μB_per_formula_unit": 8.85, "formation_energy_with_spin_orbit_eV_per_atom": -0.111, "band_gap_with_spin_orbit_eV": 0.0, "states_at_fermi_level_with_spin_orbit_per_eV_per_atom": 1.2, "dimensions_of_bonding": 3, "is_polar": false, "nearest_neighbours_Å": {"Pd–Pd": 2.74, "Mn–Pd": 2.76, "Pd–Au": 2.77}, "neighbours": {"Mn": "12 Pd (8 at 2.76 and 4 at 2.77 Å) [cuboctahedron]", "Pd1, Pd2 and Pd3": "12 Pd at 2.76 to 2.79 Å [cuboctahedron]", "Pd4": "2 Mn at 2.77 Å, 2 Au at 2.77 Å and 8 Pd at 2.77 Å [cuboctahedron]", "Pd5": "10 Pd at 2.74 to 2.80 Å, 1 Mn at 2.76 Å and 1 Au at 2.79 Å [cuboctahedron]", "Au": "12 Pd (4 at 2.77 and 8 at 2.79 Å) [cuboctahedron]"}, "shortest_distances_of_other_pairs_Å": {"Mn–Au": 3.92}, "lowest_mixture_of_other_formulas": [{"formula": "MnPd10", "space_group": "C2/m", "share_of_atoms": 0.516, "formation_energy_eV_per_atom": -0.144, "structure_is_by_analogy": true}, {"formula": "MnPd15Au4", "space_group": "P4/mmm", "share_of_atoms": 0.312, "formation_energy_eV_per_atom": -0.125, "structure_is_from": "Alexandria"}, {"formula": "Pd", "share_of_atoms": 0.172}], "energy_above_that_mixture_meV_per_atom": 4}, "structure": {"cell": {"a": 5.541, "c": 7.868}, "sites": [["Mn", "1a", 0, 0, 0], ["Pd", "1b", 0, 0, 0.5], ["Pd", "1d", 0.5, 0.5, 0.5], ["Pd", "2e", 0, 0.5, 0.5], ["Pd", "2f", 0, 0.5, 0], ["Pd", "8r", 0.2475, 0.2475, 0.2497], ["Au", "1c", 0.5, 0.5, 0]], "relaxed_in": "r²SCAN", "before_relaxation": {"source": "a calculated one from the Alexandria database", "space_group": "P4/mmm", "cell": {"a": 5.6, "c": 7.909}, "sites": [["Mn", "1a", 0, 0, 0], ["Pd", "1b", 0, 0, 0.5], ["Pd", "1d", 0.5, 0.5, 0.5], ["Pd", "2e", 0, 0.5, 0.5], ["Pd", "2f", 0, 0.5, 0], ["Pd", "8r", 0.2471, 0.2471, 0.2492], ["Au", "1c", 0.5, 0.5, 0]]}}, "run_times": {"relaxation_and_ground_state": ["The learned potential PET-OMat, first guess at the structure, which DFT may not use (16 atoms): 9 s on 4 vCPUs (AMD EPYC).", "r²SCAN single point, 5 runs (16 atoms, spin-polarised): from 27 s (36 k-points) to 70 s (150 k-points, light settings) on 4 vCPUs (Intel Xeon), summing to 4.5 min.", "r²SCAN single point, 9 runs (spin-polarised): from 28 s (32 atoms, 100 k-points, light settings) to 89 s (32 atoms, 96 k-points, light settings) on 16 vCPUs, summing to 8.6 min.", "r²SCAN relaxation (16 atoms, 150 k-points, spin-polarised, 6 steps): 21 s on 16 vCPUs (Intel Xeon).", "r²SCAN single point with band energies (16 atoms, 864 k-points, bands at 100 k-points, spin-polarised): 82 s on 16 vCPUs (Intel Xeon).", "r²SCAN single point with density of states (16 atoms, 72 k-points, 576-point k-mesh for the density of states, spin-polarised): 31 s on 16 vCPUs (Intel Xeon).", "r²SCAN+SOC single point with density of states (16 atoms, 72 k-points, 576-point k-mesh for the density of states): 68 s on 16 vCPUs (Intel Xeon).", "Together these used 3.5 vCPU-hours."]}}